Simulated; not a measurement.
{"formula": "ZrTa5", "space_group": "Cmmm", "property": "electric field gradients and quadrupole couplings", "method": {"name": "r²SCAN", "program": "dft", "known_error": "In our tests on 74 crystals, 83 quadrupole couplings of various elements lay typically 10% from the measured ones, and within 25% four times in five, though small ones can be far off."}, "notes": ["The gradients are for atoms at rest. Vzz is the tensor's principal value of largest size. A coupling is the size of eQVzz/h, for the isotope's tabulated quadrupole moment Q (Stone, IAEA, INDC(NDS)-0833, 2021). A site's number counts its element's sites in the structure's order.", "Spin–orbit coupling is left out, which can move the gradients at and beside Ta. In our tests it moved some heavy elements' by next to nothing, and Bi's in Bi₂Se₃ by over half."], "caution": "Some of these results are doubtful; see the notes after them.", "values": {"sites": {"Zr": {"Vzz_1e21_V_per_m2": 3.7, "asymmetry": 0.8, "isotope": "91Zr", "quadrupole_coupling_size_MHz": 15.8, "highest_NQR_line_MHz": 4.31}, "Ta1": {"Vzz_1e21_V_per_m2": 15.4, "asymmetry": 0.78, "Vzz_axis": "along a", "isotope": "181Ta", "quadrupole_coupling_size_MHz": 1181, "highest_NQR_line_MHz": 237}, "Ta2": {"Vzz_1e21_V_per_m2": -4.66, "asymmetry": 0.61, "Vzz_axis": "along c", "isotope": "181Ta", "quadrupole_coupling_size_MHz": 357, "highest_NQR_line_MHz": 73.5}, "Ta3": {"Vzz_1e21_V_per_m2": -8.04, "asymmetry": 0.75, "Vzz_axis": "along a", "isotope": "181Ta", "quadrupole_coupling_size_MHz": 616, "highest_NQR_line_MHz": 124}}}, "structure": {"cell": {"a": 4.741, "b": 14.21, "c": 3.345}, "sites": [["Zr", "2a", 0, 0, 0], ["Ta", "2c", 0.5, 0, 0.5], ["Ta", "4i", 0, 0.3347, 0], ["Ta", "4j", 0, 0.1752, 0.5]], "relaxed_in": "r²SCAN", "starting_structure": "a calculated one from the Alexandria database"}, "ground_state": {"method": "r²SCAN", "program": "dft", "energy_above_hull_meV_per_atom": 102, "magnetic_order": "none"}, "notes_on_the_results": {"notes": ["By Löwdin's projections, Ta1's d orbitals hold 4.18 electrons, and dxy + dx²−y² − (dxz + dyz)/2 − dz² is 0.00, with z along the axis of Vzz; Ta2's d orbitals hold 4.14 electrons, and dxy + dx²−y² − (dxz + dyz)/2 − dz² is −0.01, with z along the axis of Vzz; Ta3's d orbitals hold 4.08 electrons, and dxy + dx²−y² − (dxz + dyz)/2 − dz² is 0.00, with z along the axis of Vzz. These counts move charge from anions to cations, so they compare only between sites with like neighbours, and to about 0.03 electron. A positive imbalance makes Vzz more positive, but uneven p orbitals, which aren't counted, often outweigh it.", "At Zr, a coarser mesh of k-points may change the gradient by up to a quarter, or by 0.04 × 10²¹ V/m² where it is small.", "Where the asymmetry is near 1, Vzz's sign and axis say little."]}, "run_times": {"this_property": ["r²SCAN single point with electric field gradients (6 atoms, 3,264 k-points): 14 s on 16 vCPUs (AMD EPYC).", "r²SCAN single point with electric field gradients (6 atoms, 1,650 k-points): 30 s on 4 vCPUs (AMD EPYC).", "r²SCAN single point (6 atoms, 768 k-points): 21 s on 4 vCPUs (AMD EPYC).", "Together these used 7.1 vCPU-minutes."]}}